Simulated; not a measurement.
{"material": "amorphous SiO₂/largely crystalline HfO₂ with an oxide layer of 75% Sr and 25% Ba", "family": "dipole layers between amorphous silica and largely crystalline hafnia", "design": {"dopant": "Ba", "codopant": "Sr", "share": 75}, "added_cations_1e14_per_cm2": {"Ba": 1.81, "Sr": 5.44}, "method": "Learned potentials made this structure. NEP89 quenched the two films, and PET-MAD relaxed them, and then, with every mass set to 25 u, melted the middle of the stack at 5000 K, held it at 3200 K for 4.5 ps, cooled it to 1400 K in 9 ps and then to 100 K, and relaxed it. r²SCAN at 500 eV (PAW, Γ point, dipole correction) then relaxed it for up to 12 steps, towards 0.12 eV/Å. Atoms tagged 0 stayed where the potentials put them, and those tagged 2 moved as one body. The undoped stacks' and crystalline oxides' values were calculated beforehand in the DFT code, with the same PAW files. A threshold shift is the vacuum step of a blank, which is the same stack with a layer of HfO₂, less this stack's.", "check_against_measurements": "This method missed its check: for six elements, differences between mean shifts were 0.32 V off, where 0.25 was allowed and predicting no change gives 0.44. That supports a large change's direction, and not its size. The other quantities are unchecked. No measured shift was compared for Ba. Measured with Sr alone, in other stacks: the most negative of five caps of unknown dose (Kirsch et al., Applied Physics Letters, 2008), whose shifts were 0.25 to 0.6 V in size (Sivasubramani et al., VLSI Symposium 2007).", "limits": "There is no silicon channel, gate metal or fixed charge, and the layer was put at the interface by hand. The potentials have no explicit long-range electrostatics. PET-MAD's energies favour large dipoles more than r²SCAN's do, so it probably exaggerates differences between layers. The slab's free faces can set its gap. The melt's height is fixed by an assumed volume for each oxide, which the added thickness mostly repeats.", "note": "This is one small glass. Its step scatters from glass to glass by 0.6 to 1.2 V, depending on the layer, so only the mean of many is a prediction. A state's shares are as the DFT code divides it among the atoms, and another division would give other shares.", "zero_of_the_shifts": "The blank only adds HfO₂ to HfO₂, which should shift nothing, yet its vacuum step lies 0.26 ± 0.05 V from that of the stack with no layer, for an unknown cause. So the zero of these shifts is unsure by about that much, and those from the blank were mostly more negative than the measured ones.", "threshold_shift_of_all_cells_V": {"mean": -1.08, "standard_error": 0.088, "cells": 127, "mean_from_the_stack_with_no_layer": -0.823}, "r2SCAN": {"vacuum_step_hafnia_less_silica_eV": -0.26, "slab_gap_eV": 3.775, "highest_filled_state_shares": {"Si": 0.0, "O": 0.95, "Hf": 0.04, "Sr": 0.01, "Ba": 0.0}, "lowest_empty_state_shares": {"Si": 0.05, "O": 0.58, "Hf": 0.05, "Sr": 0.19, "Ba": 0.13}, "threshold_shift_V": -1.28, "largest_force_left_eV_per_angstrom": 0.27, "dopants": {"Ba": {"effective_coordination_number": 4.82, "oxygen_bond_angstrom": 2.723, "share_of_its_oxygens_on_Si": 0.92, "share_of_its_oxygens_on_Hf": 0.15}, "Sr": {"effective_coordination_number": 5.16, "oxygen_bond_angstrom": 2.53, "share_of_its_oxygens_on_Si": 0.39, "share_of_its_oxygens_on_Hf": 0.61}}, "Si_O_Si_bridges": 44, "oxygens_on_one_Si": 9, "O_O_bonds": 0}, "structure_from_the_learned_potentials": {"cell_angstrom": [10.5, 10.5, 30.0], "elements": "Si O Si O O O O Si Si Si O Si Si O O O O O Si O O O Si Si O O Si O O Si Si O Si O O O O O Si O O Si O O O O O Si Si O O O O Si Si O O O O O O Si Si O O O O Si O Si O O O Hf Hf O Hf Hf O Hf Hf O O O O O O O O O Hf Hf Hf O O O O O O O Hf Hf Hf Hf O O O O Hf O O O Hf O O Hf O O O O O Hf O O O O O Hf O O O O Hf O Hf Hf Hf Hf O O O O O Hf O Sr O Ba O O O Sr Sr O Ba Sr Sr Sr O O", "tags": "1111100100001101100111010101011000010011100001010010110000011100101110112221112112112111112221111212111212121111121222121121221211121111121112211111111111111111", "positions_angstrom": [[6.656, 7.124, 9.982], [2.129, 9.329, 14.119], [1.194, 4.259, 13.581], [3.177, 2.43, 10.752], [7.194, 0.323, 10.006], [4.228, 0.771, 6.235], [3.615, 0.023, 8.59], [9.786, 7.013, 10.118], [8.544, 1.323, 6.351], [1.654, 8.799, 6.856], [7.317, 7.693, 6.333], [6.32, 3.353, 6.388], [8.072, 4.822, 11.102], [7.767, 3.855, 9.822], [10.498, 6.438, 8.777], [6.867, 5.946, 11.177], [8.351, 7.737, 10.221], [3.289, 8.769, 6.686], [4.272, 9.977, 7.205], [6.15, 8.514, 10.809], [1.187, 3.777, 11.983], [7.124, 7.86, 16.265], [1.027, 1.058, 6.067], [6.281, 3.317, 9.354], [3.034, 5.487, 8.252], [5.82, 2.451, 10.608], [7.544, 6.204, 6.975], [0.354, 8.131, 10.793], [8.376, 9.32, 8.216], [4.55, 1.932, 11.476], [8.618, 4.266, 14.076], [3.107, 3.1, 7.362], [0.102, 6.146, 7.197], [7.594, 2.522, 5.803], [7.888, 10.376, 5.936], [9.498, 5.647, 11.018], [9.104, 5.886, 6.668], [1.35, 9.315, 8.397], [2.22, 3.752, 10.765], [9.744, 0.056, 10.13], [2.25, 5.487, 13.672], [2.081, 4.222, 7.897], [1.308, 1.248, 7.672], [0.946, 4.78, 6.889], [2.177, 1.953, 5.289], [1.758, 3.054, 14.499], [8.712, 1.345, 7.996], [6.344, 10.078, 11.197], [7.343, 9.203, 6.936], [6.665, 4.953, 6.395], [10.163, 4.746, 13.942], [1.139, 9.95, 5.809], [7.08, 10.1, 12.627], [4.1, 5.569, 9.465], [8.544, 0.18, 9.12], [5.803, 9.532, 7.327], [6.145, 2.661, 7.866], [0.892, 7.412, 6.547], [7.179, 6.339, 8.554], [8.041, 4.033, 12.519], [1.455, 3.732, 9.325], [0.383, 9.815, 10.961], [2.012, 0.276, 8.784], [4.918, 3.121, 5.551], [3.177, 5.134, 10.789], [10.025, 1.533, 5.707], [1.703, 0.134, 10.402], [0.499, 9.468, 14.063], [5.205, 4.47, 9.221], [3.613, 2.255, 6.062], [4.91, 6.925, 9.681], [0.182, 10.05, 12.526], [2.114, 9.686, 22.862], [9.12, 8.015, 23.993], [0.381, 5.578, 22.384], [3.706, 8.915, 20.805], [9.181, 2.613, 21.754], [5.512, 2.303, 17.43], [9.129, 4.589, 22.89], [3.799, 5.822, 18.296], [5.371, 7.996, 20.171], [7.37, 6.77, 24.12], [10.152, 8.112, 14.276], [7.225, 1.073, 21.531], [5.618, 1.623, 23.567], [5.906, 2.676, 19.574], [2.121, 1.803, 19.964], [2.206, 4.5, 19.29], [3.905, 3.805, 17.386], [9.056, 1.686, 19.829], [3.861, 0.287, 23.4], [7.362, 0.287, 23.411], [5.617, 8.023, 23.986], [3.72, 1.222, 17.921], [3.885, 3.658, 21.419], [0.761, 1.338, 17.838], [0.317, 1.081, 21.576], [3.872, 9.209, 24.703], [0.034, 0.005, 15.22], [9.12, 1.619, 23.583], [2.2, 2.867, 18.169], [0.29, 0.369, 19.575], [3.602, 0.25, 19.737], [3.88, 5.582, 22.383], [2.007, 9.714, 19.099], [2.119, 1.623, 23.565], [7.596, 6.088, 20.437], [2.109, 7.116, 22.186], [6.58, 5.969, 16.492], [4.023, 1.142, 21.547], [5.142, 1.57, 15.651], [7.33, 8.762, 20.28], [2.127, 2.742, 21.826], [5.631, 4.596, 22.88], [9.553, 6.999, 18.316], [0.359, 0.285, 23.41], [5.611, 7.115, 22.18], [3.87, 6.768, 24.123], [9.158, 9.784, 18.861], [0.366, 9.205, 24.711], [0.811, 3.998, 17.202], [7.475, 0.287, 19.563], [7.36, 9.208, 24.711], [4.699, 6.031, 16.141], [2.13, 4.593, 22.881], [0.371, 6.764, 24.13], [7.421, 3.668, 21.312], [7.385, 5.579, 22.382], [9.119, 4.315, 18.807], [7.048, 0.887, 17.659], [3.923, 6.296, 20.367], [5.619, 9.688, 22.851], [7.224, 4.371, 19.286], [0.264, 8.876, 20.597], [0.359, 5.398, 18.579], [9.109, 7.764, 20.135], [5.613, 2.682, 21.771], [2.116, 8.018, 23.991], [0.367, 6.278, 20.469], [5.965, 5.782, 18.517], [0.364, 3.636, 21.372], [9.123, 7.112, 22.185], [9.114, 9.682, 22.865], [1.999, 7.879, 20.17], [6.878, 3.848, 17.205], [6.745, 1.631, 13.792], [7.65, 5.419, 14.761], [2.817, 7.514, 12.413], [4.499, 7.817, 18.358], [4.859, 0.302, 11.4], [4.66, 2.531, 12.945], [9.276, 2.487, 17.017], [9.448, 8.71, 16.616], [5.48, 10.085, 19.353], [7.972, 7.734, 13.159], [5.406, 9.45, 16.852], [3.962, 4.061, 14.745], [2.23, 0.933, 15.43], [1.966, 6.856, 18.344], [8.461, 2.876, 14.815]]}, "structure_after_r2SCAN": {"cell_angstrom": [10.5, 10.5, 30.0], "elements": "Si O Si O O O O Si Si Si O Si Si O O O O O Si O O O Si Si O O Si O O Si Si O Si O O O O O Si O O Si O O O O O Si Si O O O O Si Si O O O O O O Si Si O O O O Si O Si O O O Hf Hf O Hf Hf O Hf Hf O O O O O O O O O Hf Hf Hf O O O O O O O Hf Hf Hf Hf O O O O Hf O O O Hf O O Hf O O O O O Hf O O O O O Hf O O O O Hf O Hf Hf Hf Hf O O O O O Hf O Sr O Ba O O O Sr Sr O Ba Sr Sr Sr O O", "tags": "1111100100001101100111010101011000010011100001010010110000011100101110112221112112112111112221111212111212121111121222121121221211121111121112211111111111111111", "positions_angstrom": [[6.702, 7.105, 10.006], [2.638, 9.639, 13.462], [1.519, 4.318, 13.501], [3.326, 2.396, 10.775], [7.212, 0.336, 10.013], [4.228, 0.771, 6.235], [3.615, 0.023, 8.59], [9.815, 7.07, 10.104], [8.544, 1.323, 6.351], [1.654, 8.799, 6.856], [7.317, 7.693, 6.333], [6.32, 3.353, 6.388], [8.184, 4.831, 11.042], [7.845, 3.882, 9.744], [10.498, 6.438, 8.777], [6.946, 5.908, 11.178], [8.366, 7.753, 10.207], [3.289, 8.769, 6.686], [4.272, 9.977, 7.205], [6.136, 8.502, 10.755], [1.34, 3.743, 11.962], [8.214, 7.818, 16.03], [1.027, 1.058, 6.067], [6.344, 3.316, 9.363], [3.034, 5.487, 8.252], [5.944, 2.551, 10.732], [7.544, 6.204, 6.975], [0.351, 8.205, 10.791], [8.376, 9.32, 8.216], [4.675, 1.92, 11.56], [9.028, 4.213, 13.895], [3.107, 3.1, 7.362], [0.102, 6.146, 7.197], [7.594, 2.522, 5.803], [7.888, 10.376, 5.936], [9.582, 5.707, 11.007], [9.104, 5.886, 6.668], [1.35, 9.315, 8.397], [2.343, 3.694, 10.736], [9.756, 0.098, 10.121], [2.601, 5.52, 13.538], [2.081, 4.222, 7.897], [1.308, 1.248, 7.672], [0.946, 4.78, 6.889], [2.177, 1.953, 5.289], [1.965, 3.112, 14.471], [8.712, 1.345, 7.996], [6.452, 10.014, 11.222], [7.343, 9.203, 6.936], [6.665, 4.953, 6.395], [10.508, 4.894, 13.846], [1.139, 9.95, 5.809], [7.274, 9.98, 12.595], [4.147, 5.53, 9.427], [8.544, 0.18, 9.12], [5.803, 9.532, 7.327], [6.145, 2.661, 7.866], [0.892, 7.412, 6.547], [7.179, 6.339, 8.554], [8.343, 3.933, 12.377], [1.521, 3.67, 9.327], [0.408, 9.89, 10.961], [2.012, 0.276, 8.784], [4.918, 3.121, 5.551], [3.264, 5.077, 10.748], [10.025, 1.533, 5.707], [1.723, 0.192, 10.387], [1.072, 9.7, 13.872], [5.246, 4.44, 9.172], [3.613, 2.255, 6.062], [4.935, 6.88, 9.705], [0.222, 10.195, 12.516], [3.523, 9.758, 22.75], [10.529, 8.087, 23.88], [1.79, 5.65, 22.272], [5.055, 9.008, 20.743], [10.588, 2.679, 21.655], [6.901, 2.369, 17.23], [10.538, 4.661, 22.777], [5.113, 5.85, 18.341], [6.761, 8.14, 20.129], [8.779, 6.842, 24.008], [10.944, 8.252, 14.204], [8.623, 1.152, 21.432], [7.027, 1.695, 23.454], [7.448, 2.658, 19.387], [3.469, 1.861, 19.893], [3.549, 4.54, 19.254], [5.318, 3.853, 17.342], [10.436, 1.8, 19.734], [5.27, 0.36, 23.287], [8.771, 0.359, 23.298], [7.026, 8.095, 23.873], [5.175, 1.352, 17.973], [5.315, 3.74, 21.275], [2.142, 1.524, 17.684], [1.692, 1.136, 21.462], [5.281, 9.282, 24.59], [0.888, 0.207, 15.111], [10.529, 1.691, 23.47], [3.638, 2.888, 18.114], [1.646, 0.483, 19.433], [4.97, 0.326, 19.702], [5.29, 5.654, 22.27], [3.379, 9.818, 18.993], [3.528, 1.695, 23.452], [9.051, 6.121, 20.274], [3.518, 7.188, 22.073], [7.537, 5.984, 16.404], [5.417, 1.258, 21.46], [6.232, 1.464, 15.58], [8.742, 8.861, 20.148], [3.547, 2.832, 21.73], [7.04, 4.668, 22.767], [10.972, 7.105, 18.193], [1.768, 0.357, 23.297], [7.02, 7.187, 22.068], [5.279, 6.84, 24.011], [10.529, 9.931, 18.718], [1.775, 9.277, 24.598], [2.542, 4.268, 16.927], [8.837, 0.433, 19.415], [8.769, 9.28, 24.598], [5.626, 6.168, 16.188], [3.538, 4.665, 22.768], [1.78, 6.836, 24.017], [8.833, 3.752, 21.174], [8.794, 5.652, 22.27], [10.602, 4.342, 18.488], [8.341, 0.864, 17.478], [5.299, 6.398, 20.325], [7.028, 9.76, 22.738], [8.712, 4.385, 19.093], [1.616, 8.977, 20.483], [1.779, 5.491, 18.423], [10.49, 7.821, 20.027], [7.044, 2.756, 21.661], [3.525, 8.091, 23.878], [1.747, 6.343, 20.34], [7.254, 5.682, 18.44], [1.769, 3.704, 21.288], [10.532, 7.184, 22.072], [10.523, 9.754, 22.752], [3.348, 7.996, 20.096], [8.255, 3.938, 17.018], [7.231, 1.728, 13.463], [8.045, 5.354, 14.514], [3.154, 7.563, 12.12], [5.984, 7.853, 18.326], [5.012, 0.309, 11.447], [4.716, 2.393, 13.093], [10.808, 2.596, 16.371], [10.46, 8.793, 16.569], [6.849, 10.171, 19.334], [8.648, 7.784, 13.296], [6.603, 9.596, 16.81], [4.184, 4.481, 15.058], [3.263, 1.087, 14.777], [3.37, 6.964, 18.295], [9.058, 2.787, 14.573]]}, "run_times": ["melt and quench of 2 cells with the learned potential PET-MAD, 64 runs (160 atoms): 2,636 to 7,212 s each on 4 vCPUs (AMD EPYC, Intel Xeon).", "r²SCAN relaxation, 127 runs (160 atoms): 93 to 1,221 s each on 16 vCPUs (AMD EPYC, Intel Xeon).", "HSE06 single point, 4 runs (160 atoms): 686 to 1,504 s each on 16 vCPUs (AMD EPYC, Intel Xeon)."]}